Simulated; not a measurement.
{"formula": "BaSrTiSe4", "space_group": "P2_1/m", "property": "infrared spectrum", "method": {"name": "r²SCAN+rVV10, from the harmonic vibrations at Γ and the Born charges, with the response to a field in r²SCAN", "program": "dft", "known_error": "In our tests of r²SCAN on 200 measured infrared and Raman lines of 41 crystals, half of the frequencies were within 1.6% and nine in ten within 7%, soft ones worst, but no intensity was compared with a measurement."}, "notes": ["By symmetry, the optical modes are 13Ag + 8Bg, seen in Raman spectra alone; and 7Au + 11Bu, seen in infrared spectra alone.", "Only a few kinds of bond are examined in naming a mode's motion, so it may also stretch others.", "The lines are at their harmonic, transverse frequencies, and a negative one is imaginary. Stability away from Γ wasn't calculated. Intensities are areas, averaged over directions and for a mole of the formula as it's written. A relative one has the largest as 100, and is null where symmetry forbids the line. Brackets give the direction of the field that is absorbed. Only the main shares of the kinetic energy are given.", "The remaining notes are on the crystal's structure and ground state.", "The gap in r²SCAN+rVV10 is typically 20 to 30% too narrow, by our tests."], "caution": "Some of these results are doubtful; see the notes after them.", "structure": {"cell": {"a": 7.053, "b": 6.983, "c": 8.948, "beta": 108.31}, "sites": [["Ba", "2e", 0.2284, 0.25, 0.4305], ["Sr", "2e", 0.277, 0.25, 0.9502], ["Ti", "2e", 0.7198, 0.25, 0.8067], ["Se", "2e", 0.903, 0.25, 0.0767], ["Se", "2e", 0.9172, 0.25, 0.6339], ["Se", "4f", 0.4911, 0.5086, 0.7485]], "relaxed_in": "r²SCAN+rVV10", "starting_structure": "a calculated one from the Alexandria database"}, "values": {"infrared_active_lines": 18, "strongest_line_cm-1": 376, "its_intensity_km_per_mol": 229, "total_intensity_km_per_mol": 1305, "highest_polar_longitudinal_frequency_cm-1": 391, "lines": [{"frequency_cm-1": -8, "symmetry": "Au (∥ b)", "relative_intensity": 25, "raman_active": false, "kinetic_energy": "Se 72%, Sr 25%"}, {"frequency_cm-1": 38, "symmetry": "Bg", "relative_intensity": null, "raman_active": true, "kinetic_energy": "Se 52%, Sr 32%, Ba 16%"}, {"frequency_cm-1": 55, "symmetry": "Ag", "relative_intensity": null, "raman_active": true, "kinetic_energy": "Ba 49%, Se 42%"}, {"frequency_cm-1": 60, "symmetry": "Au (∥ b)", "relative_intensity": 5, "raman_active": false, "kinetic_energy": "Ba 53%, Se 29%, Sr 17%"}, {"frequency_cm-1": 62, "symmetry": "Bg", "relative_intensity": null, "raman_active": true, "kinetic_energy": "Se 63%, Ba 22%", "motion": "shifts TiSe₄ groups"}, {"frequency_cm-1": 66, "symmetry": "Ag", "relative_intensity": null, "raman_active": true, "kinetic_energy": "Se 62%, Sr 22%"}, {"frequency_cm-1": 69, "symmetry": "Au (∥ b)", "relative_intensity": 0, "raman_active": false, "kinetic_energy": "Se 72%, Sr 18%", "motion": "turns TiSe₄ groups"}, {"frequency_cm-1": 72, "symmetry": "Bg", "relative_intensity": null, "raman_active": true, "kinetic_energy": "Se 37%, Ba 36%, Sr 27%"}, {"frequency_cm-1": 75, "symmetry": "Bu (⊥ b)", "relative_intensity": 13, "raman_active": false, "kinetic_energy": "Ba 66%, Se 20%"}, {"frequency_cm-1": 75, "symmetry": "Bg", "relative_intensity": null, "raman_active": true, "kinetic_energy": "Se 63%, Ba 18%"}, {"frequency_cm-1": 75, "symmetry": "Ag", "relative_intensity": null, "raman_active": true, "kinetic_energy": "Se 47%, Ba 26%, Sr 21%"}, {"frequency_cm-1": 85, "symmetry": "Bu (⊥ b)", "relative_intensity": 2, "raman_active": false, "kinetic_energy": "Se 89%", "motion": "turns TiSe₄ groups"}, {"frequency_cm-1": 85, "symmetry": "Ag", "relative_intensity": null, "raman_active": true, "kinetic_energy": "Ba 71%, Se 24%"}, {"frequency_cm-1": 91, "symmetry": "Bg", "relative_intensity": null, "raman_active": true, "kinetic_energy": "Se 92%", "motion": "turns TiSe₄ groups"}, {"frequency_cm-1": 99, "symmetry": "Au (∥ b)", "relative_intensity": 5, "raman_active": false, "kinetic_energy": "Se 96%", "motion": "bends TiSe₄ groups"}, {"frequency_cm-1": 101, "symmetry": "Au (∥ b)", "relative_intensity": 8, "raman_active": false, "kinetic_energy": "Se 70%, Ti 16%", "motion": "bends TiSe₄ groups"}, {"frequency_cm-1": 101, "symmetry": "Ag", "relative_intensity": null, "raman_active": true, "kinetic_energy": "Se 71%, Sr 19%"}, {"frequency_cm-1": 104, "symmetry": "Ag", "relative_intensity": null, "raman_active": true, "kinetic_energy": "Se 64%, Ba 27%", "motion": "shifts TiSe₄ groups"}, {"frequency_cm-1": 108, "symmetry": "Au (∥ b)", "relative_intensity": 37, "raman_active": false, "kinetic_energy": "Se 79%"}, {"frequency_cm-1": 111, "symmetry": "Bg", "relative_intensity": null, "raman_active": true, "kinetic_energy": "Se 80%", "motion": "bends TiSe₄ groups"}, {"frequency_cm-1": 111, "symmetry": "Bu (⊥ b)", "relative_intensity": 49, "raman_active": false, "kinetic_energy": "Ba 58%, Se 40%"}, {"frequency_cm-1": 116, "symmetry": "Bg", "relative_intensity": null, "raman_active": true, "kinetic_energy": "Se 85%", "motion": "bends TiSe₄ groups"}, {"frequency_cm-1": 119, "symmetry": "Bu (⊥ b)", "relative_intensity": 1, "raman_active": false, "kinetic_energy": "Se 87%", "motion": "bends TiSe₄ groups"}, {"frequency_cm-1": 120, "symmetry": "Bu (⊥ b)", "relative_intensity": 45, "raman_active": false, "kinetic_energy": "Se 48%, Sr 34%"}, {"frequency_cm-1": 124, "symmetry": "Ag", "relative_intensity": null, "raman_active": true, "kinetic_energy": "Sr 63%, Se 29%"}, {"frequency_cm-1": 125, "symmetry": "Bu (⊥ b)", "relative_intensity": 75, "raman_active": false, "kinetic_energy": "Sr 65%, Se 28%"}, {"frequency_cm-1": 127, "symmetry": "Ag", "relative_intensity": null, "raman_active": true, "kinetic_energy": "Se 50%, Sr 45%"}, {"frequency_cm-1": 135, "symmetry": "Ag", "relative_intensity": null, "raman_active": true, "kinetic_energy": "Se 85%", "motion": "bends TiSe₄ groups"}, {"frequency_cm-1": 139, "symmetry": "Bu (⊥ b)", "relative_intensity": 2, "raman_active": false, "kinetic_energy": "Sr 47%, Se 45%"}, {"frequency_cm-1": 160, "symmetry": "Ag", "relative_intensity": null, "raman_active": true, "kinetic_energy": "Se 80%", "motion": "bends TiSe₄ groups"}, {"frequency_cm-1": 161, "symmetry": "Bu (⊥ b)", "relative_intensity": 6, "raman_active": false, "kinetic_energy": "Se 88%", "motion": "bends TiSe₄ groups"}, {"frequency_cm-1": 236, "symmetry": "Ag", "relative_intensity": null, "raman_active": true, "kinetic_energy": "Se 99%", "motion": "stretches Ti–Se symmetrically"}, {"frequency_cm-1": 236, "symmetry": "Bu (⊥ b)", "relative_intensity": 7, "raman_active": false, "kinetic_energy": "Se 99%", "motion": "stretches Ti–Se symmetrically"}, {"frequency_cm-1": 339, "symmetry": "Au (∥ b)", "relative_intensity": 91, "raman_active": false, "kinetic_energy": "Ti 72%, Se 28%", "motion": "stretches Ti–Se antisymmetrically"}, {"frequency_cm-1": 341, "symmetry": "Bg", "relative_intensity": null, "raman_active": true, "kinetic_energy": "Ti 72%, Se 28%", "motion": "stretches Ti–Se antisymmetrically"}, {"frequency_cm-1": 364, "symmetry": "Ag", "relative_intensity": null, "raman_active": true, "kinetic_energy": "Ti 77%, Se 23%", "motion": "stretches Ti–Se antisymmetrically"}, {"frequency_cm-1": 366, "symmetry": "Bu (⊥ b)", "relative_intensity": 99, "raman_active": false, "kinetic_energy": "Ti 77%, Se 23%", "motion": "stretches Ti–Se antisymmetrically"}, {"frequency_cm-1": 375, "symmetry": "Ag", "relative_intensity": null, "raman_active": true, "kinetic_energy": "Ti 76%, Se 23%", "motion": "stretches Ti–Se antisymmetrically"}, {"frequency_cm-1": 376, "symmetry": "Bu (⊥ b)", "relative_intensity": 100, "raman_active": false, "kinetic_energy": "Ti 74%, Se 25%", "motion": "stretches Ti–Se antisymmetrically"}]}, "ground_state": {"method": "r²SCAN+rVV10", "program": "dft", "energy_above_hull_meV_per_atom": 19, "magnetic_order": "none"}, "notes_on_the_results": {"notes": ["The second strongest line, at 366 cm⁻¹, is 99% as strong as the strongest, so a small error could make them change places.", "The Born charges, as means over directions and each element's atoms, are 2.88 for Ba, 2.28 for Sr, 2.34 for Ti and −1.88 for Se. A line's dipole needn't follow from the mean Born charges, since their principal values run from 2.45 to 3.67 for Ba, from 1.73 to 2.77 for Sr and from −3.40 to −1.19 for Se.", "The lowest vibration at Γ, at 8i cm⁻¹, is too near zero to tell whether the crystal would distort."]}, "run_times": {"this_property": ["r²SCAN+rVV10 finite-difference Γ-point phonons with their ground state (14 atoms, 36 k-points): 2.1 min on 16 vCPUs (AMD EPYC).", "r²SCAN DFPT permittivity and Born charges with their ground state (14 atoms, 36 k-points, further k-points of its own for the field's response): 37 s on 16 vCPUs (AMD EPYC).", "Together these used 43 vCPU-minutes."]}}